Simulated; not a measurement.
{"formula": "CsNaAgF6", "space_group": "C2", "property": "electric field gradients and quadrupole couplings", "method": {"name": "r²SCAN", "program": "our DFT code", "known_error": "In our tests on 74 crystals, none a known magnet or with a U, 83 quadrupole couplings lay typically 10% from the measured ones, but small ones can be far off, and in four salts with nearly degenerate d orbitals Fe's Mössbauer splittings were mostly 1.6 to 3 times too large."}, "notes": ["The gradients are for atoms at rest. Vzz is the tensor's principal value of largest size. A coupling is the size of eQVzz/h, for the isotope's tabulated quadrupole moment Q (Stone, IAEA, INDC(NDS)-0833, 2021). A site's number counts its element's sites in the structure's order.", "The gradients are those of the magnetic state, whose order, uneven filling of the orbitals or slight distortion can give a site a gradient or an asymmetry that the structure's symmetry forbids. Where it makes a site's atoms differ, the largest is given. An NQR line leaves out the hyperfine field of that order, which would split it.", "The remaining notes are on the crystal's structure and ground state.", "r²SCAN can choose the wrong magnetic order, or give one to a crystal that really has none."], "caution": "The crystal's structure or ground state is in some doubt; see the notes after the results.", "structure": {"cell": {"a": 5.901, "b": 9.648, "c": 6.382, "beta": 91.42}, "sites": [["Cs", "2a", 0, 0, 0], ["Na", "2b", 0, 0.6747, 0.5], ["Ag", "2b", 0, 0.3303, 0.5], ["F", "4c", 0.1387, 0.4751, 0.6662], ["F", "4c", 0.1563, 0.1918, 0.6668], ["F", "4c", 0.2212, 0.8169, 0.6976]], "relaxed_in": "r²SCAN", "starting_structure": "a calculated one from the Alexandria database"}, "values": {"sites": {"Cs": {"Vzz_1e21_V_per_m2": -8.09, "asymmetry": 0.17, "isotope": "133Cs", "quadrupole_coupling_size_MHz": 0.671, "highest_NQR_line_MHz": 0.143}, "Na": {"Vzz_1e21_V_per_m2": 0.81, "asymmetry": 0.69, "Vzz_axis": "at 71° to its shortest bond (to F)", "isotope": "23Na", "quadrupole_coupling_size_MHz": 2.03, "highest_NQR_line_MHz": 1.09}, "Ag": {"Vzz_1e21_V_per_m2": -19.3, "asymmetry": 0.02}, "F1": {"Vzz_1e21_V_per_m2": 24.0, "asymmetry": 0.06}, "F2": {"Vzz_1e21_V_per_m2": 23.8, "asymmetry": 0.05}, "F3": {"Vzz_1e21_V_per_m2": 16.6, "asymmetry": 0.06}}}, "ground_state": {"method": "r²SCAN", "program": "our DFT code", "energy_above_hull_meV_per_atom": 31, "magnetic_order": "ferromagnetic", "kind_of_order_is_decided_in_this_method": false}, "repeats": [{"of": "a calculation of field gradients", "report": ["Electric field gradients at Na, by VASP in r²SCAN, for the crystal at rest. Vzz is the tensor's principal value of largest size, in 10²¹ V/m², and η its asymmetry. C_Q is the size of eQVzz/h, for ²³Na, which has spin 3/2 and Q = +104 mb. Every atom is held where it was in our DFT code's calculation of the field gradients.", "Na: Vzz = +0.83 at 71° to its shortest bond (to F) and η = 0.69, so ²³Na has C_Q = 2.08 MHz and its NQR line at 1.12 MHz.", "Vzz at other sites: Cs −8.24, Ag −16.5, F1 +24.5, F2 +24.4, F3 +17.1.", "In our tests in r²SCAN, gradients of under 10²¹ V/m² differed between the two codes by 0.09 × 10²¹ or more at one site in ten.", "The number of sites follows from the structure, which the repeat holds, so it isn't checked."]}], "notes_on_the_results": {"notes": ["The remaining notes are on the crystal's structure and ground state.", "The magnetic order is undecided, since the lowest states are too close to rank with confidence.", "The gap depends on the order: in r²SCAN and on the same k-points, another state, with opposed spins and no net moment, has a gap that is 0.06 eV wider.", "Without a U, the gap in r²SCAN of a compound with moments on an open d shell can be several times too narrow."]}, "run_times": {"this_property": ["Our DFT code, r²SCAN single point with electric field gradients (9 atoms, 240 k-points, spin-polarised): 35 s on 16 vCPUs (Intel Xeon)."]}}